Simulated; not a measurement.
{"formula": "SrMgF4", "space_group": "P2_1", "property": "a calculation that gave no result", "of": "relaxed structure and ground state", "method": {"name": "OFR2", "program": "VASP 6.6.1", "in_general": "The crystal is relaxed with density functional theory in VASP, a plane-wave PAW code, using OFR2, a meta-GGA functional that takes the density's Laplacian in place of the orbitals' kinetic energy, with spin. DFT starts from a learned potential's guess (PET-MAD or PET-OMat) where that lies near the starting structure, and from the starting structure too where the guess goes far. A few collinear magnetic orders are tried wherever a moment survives, and the relaxation keeps the starting symmetry unless such an order lowers it. All this is at 0 K, for perfectly ordered crystals, without zero-point energy, spin–orbit coupling, a Hubbard U or long-range dispersion forces. VASP gives the energies, forces and stresses, and our own optimiser moves the atoms and the cell, with the stress corrected for the finite cutoff. In our tests 14 of 17 magnets with up to four atoms gave a result, for 4 to 38 core-hours each, and most larger ones hadn't after three hours on 16 CPUs. Its stress missed its energy's slope by enough to move the volumes of elemental H, Mn and Fe by 4 to 5%, and its forces on Zr were noisy by up to 0.08 eV/Å. Two elements that it doesn't take here converged in it to energies that seem too low by over 0.1 eV per atom, and a compound could do the same."}, "notes": ["Its times may leave out other runs that it had begun."], "structure": {"relaxed_in": null, "starting_structure": "a measured one from the Crystallography Open Database", "before_relaxation": {"space_group": "P2_1", "cell": {"a": 7.493, "b": 16.925, "c": 7.825, "beta": 105.04}, "sites": [["Sr", "2a", 0.1619, 0, 0.1651], ["Sr", "2a", 0.1635, 0.6701, 0.6649], ["Sr", "2a", 0.1692, 0.3342, 0.6655], ["Sr", "2a", 0.1836, 0.6773, 0.1689], ["Sr", "2a", 0.2084, 0.0159, 0.6802], ["Sr", "2a", 0.2217, 0.3509, 0.1805], ["Mg", "2a", 0.329, 0.8571, 0.4579], ["Mg", "2a", 0.3296, 0.8553, 0.9568], ["Mg", "2a", 0.3317, 0.1908, 0.9597], ["Mg", "2a", 0.3367, 0.1904, 0.4568], ["Mg", "2a", 0.3366, 0.5228, 0.4621], ["Mg", "2a", 0.3408, 0.523, 0.9577], ["F", "2a", 0.0934, 0.9186, 0.8749], ["F", "2a", 0.0952, 0.5835, 0.3906], ["F", "2a", 0.0993, 0.922, 0.4246], ["F", "2a", 0.1006, 0.2561, 0.9221], ["F", "2a", 0.1079, 0.2565, 0.3804], ["F", "2a", 0.1103, 0.5874, 0.9095], ["F", "2a", 0.1631, 0.7637, 0.4274], ["F", "2a", 0.1717, 0.0972, 0.4035], ["F", "2a", 0.1715, 0.4314, 0.9036], ["F", "2a", 0.1778, 0.0958, 0.9344], ["F", "2a", 0.2035, 0.4248, 0.4416], ["F", "2a", 0.2036, 0.7564, 0.9114], ["F", "2a", 0.2838, 0.1893, 0.6962], ["F", "2a", 0.2872, 0.8586, 0.1963], ["F", "2a", 0.3337, 0.5418, 0.7102], ["F", "2a", 0.3437, 0.5101, 0.2099], ["F", "2a", 0.3753, 0.867, 0.719], ["F", "2a", 0.3776, 0.2042, 0.2174], ["F", "2a", 0.4252, 0.97, 0.4613], ["F", "2a", 0.4286, 0.966, 0.0008], ["F", "2a", 0.4302, 0.3029, 0.9537], ["F", "2a", 0.4351, 0.6329, 0.4534], ["F", "2a", 0.4467, 0.297, 0.5192], ["F", "2a", 0.4481, 0.6293, 0.0251]]}}, "notes_on_the_results": {"notes": ["The electrons did not reach self-consistency."]}, "run_times": {"this_calculation": ["The learned potential PET-MAD, first guess at the structure, which DFT may not use (72 atoms): 14 s on 4 vCPUs (Intel Xeon).", "VASP, OFR2 single point (72 atoms, 6 k-points, spin-polarised, light settings): 34 min on 16 vCPUs (AMD EPYC).", "The learned potential PET-OMat, finite-difference Hessian to precondition DFT's relaxation (72 atoms): 33 s on 4 vCPUs (Intel Xeon).", "VASP, OFR2 relaxation, with its SCF unconverged, 2 runs (72 atoms, 6 k-points): 29 to 32 min each on 32 vCPUs.", "VASP, check of an input that wasn't run, unfinished: 2 s on 32 vCPUs (Intel Xeon).", "Together these used 42 vCPU-hours."]}}